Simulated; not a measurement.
{"formula": "Sr2CaSe3", "space_group": "P-3m1", "property": "effective masses", "method": {"name": "r²SCAN+rVV10 without spin–orbit coupling or phonons, as the bare bands' conductivity masses, averaged over each edge's carriers at 300 K", "program": "The DFT code and BoltzTraP2 26.3.1", "known_error": "In our tests against HSE06 with spin–orbit coupling, r²SCAN's mean masses were 8% off for the electrons of 12 semiconductors and 13% off for the holes of nine, which were mostly too light."}, "notes": ["A carrier's mass is the harmonic mean over directions.", "The distance to the next band is the least at one k-point, among the states within 0.1 eV of the edge.", "The remaining notes are on the crystal's structure and ground state.", "The gap in r²SCAN+rVV10 is typically 20 to 30% too narrow, by our tests."], "values": {"electron_mass_mₑ": 0.39, "electron_masses_by_direction_mₑ": {"in the ab plane": 0.4, "along c": 0.39}, "electron_density_of_states_mass_mₑ": 0.99, "effective_density_of_conduction_states_at_300_K_per_cm3": 2.5e+19, "conduction_bottom_at": "M", "distance_to_the_next_conduction_band_eV": 1.59, "hole_mass_mₑ": 0.81, "hole_masses_by_direction_mₑ": {"in the ab plane": 0.81, "along c": 0.8}, "hole_density_of_states_mass_mₑ": 1.2, "effective_density_of_valence_states_at_300_K_per_cm3": 3.4e+19, "valence_top_at": "Γ", "distance_to_the_next_valence_band_eV": 0.0}, "structure": {"cell": {"a": 4.334, "c": 10.627}, "sites": [["Sr", "2d", "1/3", "2/3", 0.328], ["Ca", "1a", 0, 0, 0], ["Se", "1b", 0, 0, 0.5], ["Se", "2d", "1/3", "2/3", 0.8446]], "relaxed_in": "r²SCAN+rVV10", "starting_structure": "a calculated one from the Open Quantum Materials Database"}, "ground_state": {"method": "r²SCAN+rVV10", "program": "dft", "energy_above_hull_meV_per_atom": 9, "magnetic_order": "none"}, "run_times": {"this_property": ["r²SCAN+rVV10 single point with band energies, 2 runs (6 atoms, 81 k-points): 11 s (bands at 50 k-points) and 13 s (bands at 97 k-points) on 4 vCPUs (AMD EPYC).", "r²SCAN+rVV10 single point with band energies, 4 runs (6 atoms, 81 k-points): from 7 s (bands at 320 k-points) to 13 s (bands at 255 k-points) on 16 vCPUs (AMD EPYC), summing to 41 s.", "BoltzTraP2, band interpolation and Boltzmann transport (6 atoms, 5 bands, 562 irreducible k-points): 37 s on 4 vCPUs (AMD EPYC).", "Together these used 15 vCPU-minutes."]}}